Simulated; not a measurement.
{"formula": "BaZnP2O7", "space_group": "P-1", "property": "point defect", "of": {"defect": "Zn on Ba's site"}, "method": {"name": "r²SCAN supercell at one k-point, searched from several starting structures in PBEsol, corrected for its size, and set against HSE06's band edges", "program": "VASP 6.6.1, with our DFT code for the band edges and the permittivity, and pydefect 0.10.1 for the correction", "known_error": "This sort of defect wasn't checked systematically, but donors' levels deeper than 0.1 eV were 0.4 eV from measured ones on average, and anion vacancies' 0.6 eV, and localised holes were up to 0.8 eV too deep; formation energies were 0.5 eV off for Schottky and Frenkel pairs, nearly all in halides, and a like calculation of neutral oxygen vacancies was 0.8 eV off."}, "notes": ["Charges from +4 to −2 were calculated, in a supercell of 88 atoms whose images lie 10.3 Å apart. There, at one mean-value k-point, away from Γ, VASP relaxed 24 defect structures with PBEsol, and then, with r²SCAN, the best at each charge that the defect held. A relaxation stops, often at its first step in the second functional, once it is predicted to gain under 4 meV more in the first or 8 meV in the second, and that gain is counted. One that runs out of steps may have up to 50 meV left. The size correction (after Kumagai and Oba) uses a static permittivity of 7.0 to 10.5 by axis.", "An electron that might trap itself beside it wasn't sought. Only the nearest neighbours are listed, so longer bonds may be left out. HSE06 often makes so wide a gap too narrow, by a few tenths of an eV or, in the widest, by over 2 eV, so levels may lie further from one edge or both than is given, and one just inside the true gap may be missed. The edges' error also passes into the formation energies of charged states, and of those with a shallow or localised carrier.", "The remaining notes are on the crystal's structure and ground state.", "The gap in r²SCAN is typically 20 to 30% too narrow, by our tests."], "values": {"host_band_gap_eV": 6.51, "stable_charges": [1, 0, -1, -2], "transition_levels": [{"charges": "+1/0", "above_valence_band_eV": 1.19, "below_conduction_band_eV": 5.32, "kind": "hole localised at the defect"}, {"charges": "0/-1", "above_valence_band_eV": 4.7, "below_conduction_band_eV": 1.8}, {"charges": "-1/-2", "above_valence_band_eV": 5.32, "below_conduction_band_eV": 1.19}], "formation_energy_with_fermi_level_at_valence_band_top_eV": {"+2": 0.61, "+1": 0.46, "0": 1.65, "-1": 6.35, "-2": 11.67}, "formation_energy_with_fermi_level_in_mid_gap_eV": 1.65, "growth_for_these_energies": {"favours_the_defect": "most", "chemical_potentials_from_elements_at_0_K_eV": {"Zn": -2.63, "Ba": -7.44}, "in_equilibrium_with": ["solid Zn₂P₂O₇ from the Materials Project"]}, "opposite_growth": {"chemical_potentials_from_elements_at_0_K_eV": {"Zn": -0.42, "Ba": -4.74}, "in_equilibrium_with": ["solid Ba₂P₂O₇ from the Materials Project"], "adds_to_formation_energy_eV": 0.49}, "unpaired_electrons": {"+1": 1, "0": 0, "-1": 1, "-2": 0}, "capture_of_a_carrier": {"charge_before": -1, "captures": "hole", "zero_phonon_line_eV": 4.7, "relaxation_energy_eV": 1.58, "mean_phonon_energy_meV": 54, "huang_rhys_factor": 29.2, "classical_barrier_to_nonradiative_capture_eV": 1.54, "emission_peak_if_radiative_eV": 3.12, "emission_width_at_300_K_eV": 0.78}}, "structure": {"cell": {"a": 5.311, "b": 7.357, "c": 7.595, "alpha": 102.57, "beta": 92.5, "gamma": 94.11}, "sites": [["Ba", "2i", 0.2018, 0.2765, 0.4317], ["Zn", "2i", 0.2007, 0.1119, 0.8946], ["P", "2i", 0.2972, 0.7689, 0.2855], ["P", "2i", 0.2949, 0.6887, 0.8998], ["O", "2i", 0.0677, 0.8857, 0.2974], ["O", "2i", 0.1112, 0.8447, 0.9061], ["O", "2i", 0.2153, 0.5218, 0.7534], ["O", "2i", 0.2702, 0.6275, 0.0901], ["O", "2i", 0.2951, 0.6521, 0.426], ["O", "2i", 0.4315, 0.2311, 0.1031], ["O", "2i", 0.4559, 0.1087, 0.7033]], "relaxed_in": "r²SCAN", "starting_structure": "a measured one from the Crystallography Open Database"}, "ground_state": {"method": "r²SCAN", "program": "our DFT code", "energy_above_hull_meV_per_atom": 0, "magnetic_order": "none"}, "notes_on_the_results": {"notes": ["Aligned by the mean electrostatic potential, HSE06's valence-band top lies 0.87 eV below r²SCAN's, and its conduction-band bottom 0.40 eV above r²SCAN's, whose gap is 5.24 eV with the supercell's settings. Unless it is said below, a deep level stays put while those edges move, so its depth changes by that edge's shift.", "At the level (+1/0) the hole is localised on a single O (one with 1 Ba, 1 P and 1 Zn neighbours). Its energy is taken from the orbital that it empties, in the distorted cell with that orbital filled, since r²SCAN would spread it out, and moves with the valence-band top from r²SCAN to HSE06.", "At a charge of 0, it has 4 O at 1.89 to 2.66 Å, where Ba had 10 O at 2.70 to 3.19 Å (of which 6 O are now 3.32 to 4.06 Å away), and lies 1.3 Å off the site. At a charge of −1, with one unpaired electron and 71% of the atoms' spin on one Zn, it has 5 O at 2.17 to 3.14 Å, where Ba had 10 O at 2.70 to 3.19 Å (of which 5 O are now 3.34 to 3.65 Å away), and lies 0.7 Å off the site. At a charge of −2, it has 10 O at 2.79 to 3.37 Å, where Ba had 10 O at 2.70 to 3.19 Å. At a charge of +1 the defect has the localised hole. 75% of its orbital is on one O, with 18% in all on two more O nearby. The first O's bond to P, of 1.51 Å, lengthens by 0.04 Å, its bond to Zn, of 2.05 Å, lengthens by 1.00 Å, and its bond to Ba, of 3.20 Å, lengthens by 0.24 Å. The O moves 0.41 Å relative to those neighbours.", "At a charge of +2 it or the atoms near it can rearrange, but the best such structure that was found misses being stable by 0.15 eV where it comes nearest: it has 5 O at 1.94 to 3.04 Å, where Ba had 10 O at 2.70 to 3.19 Å (of which 6 O are now 3.07 to 4.25 Å away), and lies 1.5 Å off the site, and 2 O atoms have moved 2.0 to 2.1 Å off their sites, and two O have formed a bond of 1.50 Å.", "At a charge of −1 the defect can capture a hole from the valence-band top, which frees 4.70 eV. The atoms then move, by 5.8 amu^½ Å in mass-weighted distance, and give 1.58 eV to phonons, so the emission peaks at 3.12 eV. Of that relaxation, 0.44 eV is the correction for the cell's size, mostly for the ions' polarisation beyond it. The motion and its forces are only those within the cell. By the forces that set off that motion, the phonons' mean energy is 54 meV, and so the Huang–Rhys factor is 29. That makes the band 0.69 eV wide at half its height in the cold, and 0.78 eV at 300 K. The two states' parabolas cross 1.5 eV up, which is the classical barrier to capture without light. Any error in HSE06's gap passes into these energies. Stiff modes rule the phonons' mean energy, so the Huang–Rhys factor is a lower bound. The hole is taken from its band's edge, though by this method it first traps itself in this crystal, by 0.73 eV, which would lower the zero-phonon line by as much. In our tests in GaN, this method's emission peaks were 0.15 to 0.9 eV too low.", "By this method a hole also traps itself in the perfect crystal, by 0.73 eV, so no more than the rest of its depth binds it to the defect.", "O₂ is taken as no richer than at 1000 K and 1 bar, and all else is at 0 K. With the Fermi level less than 0.67 eV below the conduction-band bottom its energy is below zero, so it would form until it had pushed the Fermi level back."]}, "run_times": {"this_property": ["Our DFT code, r²SCAN single point (22 atoms, 36 k-points): 15 s on 4 vCPUs (AMD EPYC).", "Our DFT code, HSE06 single point with band energies (22 atoms, 24 k-points, bands at 1 k-point): 89 s on 16 vCPUs (AMD EPYC).", "Our DFT code, r²SCAN single point with band energies (22 atoms, 72 k-points, bands at 4 k-points): 10 s on 16 vCPUs (AMD EPYC).", "Our DFT code, r²SCAN DFPT Γ-point phonons, permittivity and Born charges with their ground state (22 atoms, 36 k-points, further k-points of its own for the field's response): 50 s on 16 vCPUs (AMD EPYC).", "pydefect, finite-size charge corrections, 35 runs: 2 to 5 s each on 4 vCPUs, summing to 96 s.", "Its runs, timed or not, include those on the perfect crystal, and any on an element, but not those behind its hull of competing phases."]}}